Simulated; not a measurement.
{"formula": "C9H14N2O7", "space_group": "P2_1", "property": "effective masses", "method": {"name": "r²SCAN+rVV10 without spin–orbit coupling or phonons, as the bare bands' conductivity masses, averaged over each edge's carriers at 300 K", "program": "The DFT code and BoltzTraP2 26.3.1"}, "notes": ["A carrier's mass is the harmonic mean over directions.", "The distance to the next band is the least at one k-point, among the states within 0.1 eV of the edge.", "A density-of-states mass gives the effective density of states at 300 K, and can lie under the conductivity mass where a band isn't parabolic.", "Values are capped at 50 mₑ. A heavier mass is only rough, and the interpolation's noise can make it far too light.", "Coordinates of k are in the reciprocal axes of the conventional cell.", "The remaining notes are on the crystal's structure and ground state.", "In a crystal of molecules, the gap in r²SCAN+rVV10 was typically 35 to 45% narrower than by G₀W₀ in our tests."], "caution": "Some of these results are doubtful; see the notes after them.", "structure": {"cell": {"a": 5.964, "b": 7.098, "c": 12.64, "beta": 91.79}, "sites": [["C", "2a", 0.013, 0, 0.0086], ["C", "2a", 0.1422, 0.4905, 0.1883], ["C", "2a", 0.1455, 0.497, 0.071], ["C", "2a", 0.1938, 0.9023, 0.3575], ["C", "2a", 0.2047, 0.6972, 0.3258], ["C", "2a", 0.2769, 0.5355, 0.8653], ["C", "2a", 0.3694, 0.5136, 0.04], ["C", "2a", 0.394, 0.4718, 0.2184], ["C", "2a", 0.4406, 0.6227, 0.3019], ["H", "2a", 0.0641, 0.0154, 0.1712], ["H", "2a", 0.0243, 0.9347, 0.3817], ["H", "2a", 0.0435, 0.377, 0.2223], ["H", "2a", 0.1382, 0.6127, 0.3908], ["H", "2a", 0.1288, 0.2901, 0.4573], ["H", "2a", 0.1922, 0.9898, -0.0009], ["H", "2a", 0.1744, 0.6789, 0.6617], ["H", "2a", 0.2365, 0.8711, 0.6123], ["H", "2a", 0.3078, 0.9244, 0.4259], ["H", "2a", 0.3628, 0.3955, 0.4632], ["H", "2a", 0.3791, 0.151, 0.5634], ["H", "2a", 0.4063, 0.0248, 0.2588], ["H", "2a", 0.4431, 0.3319, 0.2456], ["H", "2a", 0.4553, 0.2334, 0.7317], ["O", "2a", 0.0744, 0.6686, 0.2306], ["O", "2a", 0.125, 0.7704, 0.6085], ["O", "2a", 0.2449, 0.0278, 0.2741], ["O", "2a", 0.2643, 0.3122, 0.5022], ["O", "2a", 0.3216, 0.5512, 0.7697], ["O", "2a", 0.45, 0.0454, 0.6068], ["O", "2a", 0.4831, 0.0077, 0.8784], ["N", "2a", 0.0546, 0.5198, 0.8914], ["N", "2a", 0.4393, 0.5328, 0.9432]], "relaxed_in": "r²SCAN+rVV10", "starting_structure": "a measured one from the Crystallography Open Database"}, "values": {"electron_mass_mₑ": 4.4, "electron_masses_by_direction_mₑ": {"along a": 1.8, "along b": 7.8, "normal to the ab plane": "over 50"}, "electron_density_of_states_mass_mₑ": 7.1, "effective_density_of_conduction_states_at_300_K_per_cm3": 4.8e+20, "conduction_bottom_at": "near k = (0, 0.25, 0.5)", "distance_to_the_next_conduction_band_eV": 0.0, "hole_mass_mₑ": 36, "hole_masses_by_direction_mₑ": {"along c": 24, "along b": 33, "normal to the bc plane": "over 50"}, "hole_density_of_states_mass_mₑ": 20, "effective_density_of_valence_states_at_300_K_per_cm3": 2.2e+21, "valence_top_at": "zone-boundary point k = (0.5, 0, 0)", "distance_to_the_next_valence_band_eV": 0.0}, "ground_state": {"method": "r²SCAN+rVV10", "program": "dft", "energy_above_hull_meV_per_atom": 199, "magnetic_order": "none"}, "notes_on_the_results": {"notes": ["Electrons, whose edge lies at a point near k = (0, 0.25, 0.5): 1.79 mₑ along a, 7.79 along b and over 1000 normal to the ab plane, with a harmonic mean of 4.37. Their density-of-states mass, with all bands and valleys, is 7.12 mₑ. At the edge's own wavevector, the next band lies 0.16 eV higher. Among the states within 0.1 eV of the edge, that vertical distance falls to zero.", "Holes, whose edge lies at the zone-boundary point k = (0.5, 0, 0): 23.6 mₑ along c, 33.2 along b and 84 normal to the bc plane, with a harmonic mean of 35.6. Their density-of-states mass, with all bands and valleys, is 20.0 mₑ. At the edge's own wavevector, the next band lies 0.06 eV lower. Among the states within 0.1 eV of the edge, that vertical distance falls to zero.", "HSE06 puts the valence top at zone-boundary point k = (0.5, 0, −0.5), so the holes' masses may differ from these."], "on_the_method": {"known_error": "We have no test on crystals of molecules or on bands as narrow as its electrons' and holes', whose masses depend strongly on the functional, and whose real carriers often hop as small polarons."}}, "run_times": {"this_property": ["r²SCAN+rVV10 single point with band energies, 6 runs (64 atoms, 16 k-points): from 12 s (bands at 33 k-points) to 3.9 min (bands at 320 k-points) on 16 vCPUs, summing to 8.5 min.", "BoltzTraP2, band interpolation and Boltzmann transport (64 atoms, 8 bands, 234 irreducible k-points): 4 s on 4 vCPUs (AMD EPYC).", "Together these used 2.3 vCPU-hours."]}}